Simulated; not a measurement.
{"formula": "LuNbO4", "space_group": "C2/c", "property": "shifts of the vibrations at Γ with pressure", "method": {"name": "harmonic modes at Γ, from force constants by perturbation theory in r²SCAN, in cells with 2% less and more volume, with the shape and atoms relaxed", "program": "The DFT code, with our own scripts for the modes and their slopes", "known_error": "In our tests on 14 insulators without moments, half of 62 measured slopes, all under 10 cm⁻¹ per GPa, were met within 0.4, and nine in ten within 1.1."}, "notes": ["A Grüneisen parameter is −d ln ν/d ln V, and a slope is that times the frequency over the bulk modulus, both at zero pressure and 0 K.", "In our tests, two codes' Grüneisen parameters differed by up to 0.15 for lines above 170 cm⁻¹, and mostly by up to 0.4 for those from 90 to 150, and none under 90 was compared. For a line near 90 cm⁻¹ that pressure softens fast, they were −5.9 and −4.4.", "Polar modes are taken at their transverse frequencies.", "The cell's angles change too, so the axes' changes needn't add up to the volume's.", "The remaining notes are on the crystal's structure and ground state.", "In a wide-gap oxide of Ti, V, Nb, Ta, Mo or W, the gap in r²SCAN is typically 0 to 15% below the measured edge of absorption, by our tests."], "structure": {"cell": {"a": 7.015, "b": 10.833, "c": 5.054, "beta": 132.18}, "sites": [["Lu", "4e", 0, 0.1282, 0.25], ["Nb", "4e", 0, 0.6098, 0.25], ["O", "8f", 0.1652, 0.2881, 0.6631], ["O", "8f", 0.2498, 0.0324, 0.7931]], "relaxed_in": "r²SCAN", "starting_structure": "a calculated one from the Materials Project"}, "values": {"highest_mode_slope_cm-1_per_GPa": 2.7, "highest_mode_gruneisen_parameter": 0.52, "least_gruneisen_parameter_of_modes_from_50_cm-1": -1.1, "modes": [{"frequency_cm-1": 114, "symmetry": "Bg", "allowed_in": "Raman", "gruneisen_parameter": 1.9, "slope_cm-1_per_GPa": 1.4, "kinetic_energy_and_motion": "Lu 87%"}, {"frequency_cm-1": 115, "symmetry": "Ag", "allowed_in": "Raman", "gruneisen_parameter": 1.8, "slope_cm-1_per_GPa": 1.3, "kinetic_energy_and_motion": "Lu 61%, Nb 29%"}, {"frequency_cm-1": 122, "symmetry": "Bg", "allowed_in": "Raman", "gruneisen_parameter": 2.2, "slope_cm-1_per_GPa": 1.7, "kinetic_energy_and_motion": "Lu 92%"}, {"frequency_cm-1": 144, "symmetry": "Au", "allowed_in": "infrared", "gruneisen_parameter": 2.5, "slope_cm-1_per_GPa": 2.2, "kinetic_energy_and_motion": "Nb 50%, Lu 39%"}, {"frequency_cm-1": 153, "symmetry": "Bu", "allowed_in": "infrared", "gruneisen_parameter": 2.9, "slope_cm-1_per_GPa": 2.8, "kinetic_energy_and_motion": "O 88%; bends NbO₄ groups"}, {"frequency_cm-1": 163, "symmetry": "Bu", "allowed_in": "infrared", "gruneisen_parameter": -1.1, "slope_cm-1_per_GPa": -1.1, "kinetic_energy_and_motion": "O 91%"}, {"frequency_cm-1": 179, "symmetry": "Ag", "allowed_in": "Raman", "gruneisen_parameter": 2.3, "slope_cm-1_per_GPa": 2.6, "kinetic_energy_and_motion": "Lu 38%, Nb 34%, O 29%"}, {"frequency_cm-1": 182, "symmetry": "Bu", "allowed_in": "infrared", "gruneisen_parameter": 2.08, "slope_cm-1_per_GPa": 2.4, "kinetic_energy_and_motion": "Nb 44%, Lu 42%"}, {"frequency_cm-1": 192, "symmetry": "Bu", "allowed_in": "infrared", "gruneisen_parameter": 1.66, "slope_cm-1_per_GPa": 2.0, "kinetic_energy_and_motion": "Nb 41%, Lu 39%, O 20%"}, {"frequency_cm-1": 195, "symmetry": "Bg", "allowed_in": "Raman", "gruneisen_parameter": 2.08, "slope_cm-1_per_GPa": 2.5, "kinetic_energy_and_motion": "Nb 67%, O 20%; shifts NbO₄ groups"}, {"frequency_cm-1": 224, "symmetry": "Bg", "allowed_in": "Raman", "gruneisen_parameter": 1.57, "slope_cm-1_per_GPa": 2.2, "kinetic_energy_and_motion": "Nb 65%, O 30%; shifts NbO₄ groups"}, {"frequency_cm-1": 236, "symmetry": "Au", "allowed_in": "infrared", "gruneisen_parameter": 0.52, "slope_cm-1_per_GPa": 0.8, "kinetic_energy_and_motion": "O 90%; bends NbO₄ groups"}, {"frequency_cm-1": 237, "symmetry": "Ag", "allowed_in": "Raman", "gruneisen_parameter": 1.46, "slope_cm-1_per_GPa": 2.2, "kinetic_energy_and_motion": "O 98%; turns NbO₄ groups"}, {"frequency_cm-1": 285, "symmetry": "Au", "allowed_in": "infrared", "gruneisen_parameter": 0.83, "slope_cm-1_per_GPa": 1.5, "kinetic_energy_and_motion": "O 100%; turns NbO₄ groups"}, {"frequency_cm-1": 324, "symmetry": "Ag", "allowed_in": "Raman", "gruneisen_parameter": 1.11, "slope_cm-1_per_GPa": 2.2, "kinetic_energy_and_motion": "O 98%; bends NbO₄ groups"}, {"frequency_cm-1": 339, "symmetry": "Ag", "allowed_in": "Raman", "gruneisen_parameter": 1.04, "slope_cm-1_per_GPa": 2.2, "kinetic_energy_and_motion": "O 83%, Nb 16%; bends NbO₄ groups"}, {"frequency_cm-1": 340, "symmetry": "Bu", "allowed_in": "infrared", "gruneisen_parameter": 1.84, "slope_cm-1_per_GPa": 3.9, "kinetic_energy_and_motion": "O 96%; turns NbO₄ groups"}, {"frequency_cm-1": 342, "symmetry": "Bg", "allowed_in": "Raman", "gruneisen_parameter": 1.46, "slope_cm-1_per_GPa": 3.1, "kinetic_energy_and_motion": "O 91%; turns NbO₄ groups"}, {"frequency_cm-1": 383, "symmetry": "Bu", "allowed_in": "infrared", "gruneisen_parameter": 1.72, "slope_cm-1_per_GPa": 4.1, "kinetic_energy_and_motion": "O 95%; turns NbO₄ groups"}, {"frequency_cm-1": 388, "symmetry": "Bg", "allowed_in": "Raman", "gruneisen_parameter": 1.47, "slope_cm-1_per_GPa": 3.5, "kinetic_energy_and_motion": "O 82%, Nb 17%; turns NbO₄ groups"}, {"frequency_cm-1": 427, "symmetry": "Bg", "allowed_in": "Raman", "gruneisen_parameter": 1.27, "slope_cm-1_per_GPa": 3.4, "kinetic_energy_and_motion": "O 97%; bends NbO₄ groups"}, {"frequency_cm-1": 444, "symmetry": "Bg", "allowed_in": "Raman", "gruneisen_parameter": 1.6, "slope_cm-1_per_GPa": 4.4, "kinetic_energy_and_motion": "O 100%; stretches Lu–O"}, {"frequency_cm-1": 452, "symmetry": "Au", "allowed_in": "infrared", "gruneisen_parameter": 0.9, "slope_cm-1_per_GPa": 2.5, "kinetic_energy_and_motion": "O 90%; bends NbO₄ groups"}, {"frequency_cm-1": 474, "symmetry": "Ag", "allowed_in": "Raman", "gruneisen_parameter": 1.38, "slope_cm-1_per_GPa": 4.1, "kinetic_energy_and_motion": "O 99%; bends NbO₄ groups"}, {"frequency_cm-1": 547, "symmetry": "Au", "allowed_in": "infrared", "gruneisen_parameter": 1.27, "slope_cm-1_per_GPa": 4.3, "kinetic_energy_and_motion": "O 98%; bends NbO₄ groups"}, {"frequency_cm-1": 583, "symmetry": "Bu", "allowed_in": "infrared", "gruneisen_parameter": 0.49, "slope_cm-1_per_GPa": 1.8, "kinetic_energy_and_motion": "O 75%, Nb 24%; stretches Nb–O antisymmetrically"}, {"frequency_cm-1": 633, "symmetry": "Au", "allowed_in": "infrared", "gruneisen_parameter": 0.82, "slope_cm-1_per_GPa": 3.2, "kinetic_energy_and_motion": "O 92%; stretches Nb–O antisymmetrically"}, {"frequency_cm-1": 659, "symmetry": "Bu", "allowed_in": "infrared", "gruneisen_parameter": 0.7, "slope_cm-1_per_GPa": 2.9, "kinetic_energy_and_motion": "O 82%, Nb 18%; stretches Nb–O antisymmetrically"}, {"frequency_cm-1": 675, "symmetry": "Bg", "allowed_in": "Raman", "gruneisen_parameter": 0.83, "slope_cm-1_per_GPa": 3.5, "kinetic_energy_and_motion": "O 90%; stretches Nb–O antisymmetrically"}, {"frequency_cm-1": 694, "symmetry": "Ag", "allowed_in": "Raman", "gruneisen_parameter": 0.49, "slope_cm-1_per_GPa": 2.1, "kinetic_energy_and_motion": "O 88%; stretches Nb–O antisymmetrically"}, {"frequency_cm-1": 713, "symmetry": "Bg", "allowed_in": "Raman", "gruneisen_parameter": 0.77, "slope_cm-1_per_GPa": 3.4, "kinetic_energy_and_motion": "O 86%; stretches Nb–O antisymmetrically"}, {"frequency_cm-1": 790, "symmetry": "Au", "allowed_in": "infrared", "gruneisen_parameter": 0.54, "slope_cm-1_per_GPa": 2.7, "kinetic_energy_and_motion": "O 99%; stretches Nb–O symmetrically"}, {"frequency_cm-1": 812, "symmetry": "Ag", "allowed_in": "Raman", "gruneisen_parameter": 0.52, "slope_cm-1_per_GPa": 2.7, "kinetic_energy_and_motion": "O 96%; stretches Nb–O"}], "bulk_modulus_GPa": 160, "percent_change_of_axes_for_1_percent_of_volume": {"a": 0.33, "b": 0.45, "c": 0.27}}, "ground_state": {"method": "r²SCAN", "program": "dft", "energy_above_hull_meV_per_atom": 0, "magnetic_order": "none"}, "notes_on_the_results": {"notes": ["A separate calculation of its harmonic spectrum, by frozen waves, found no imaginary mode at its own wavevectors."]}, "run_times": {"this_property": ["r²SCAN relaxation in a fixed cell, 9 runs (12 atoms, 288 k-points): from 10 s (2 steps) to 57 s (6 steps) on 16 vCPUs, summing to 3.6 min.", "r²SCAN DFPT Γ-point phonons with their ground state, 3 runs (12 atoms, 75 k-points): 2.0 to 3.1 min each on 16 vCPUs (AMD EPYC), summing to 7.9 min.", "Together these used 3.1 vCPU-hours."]}}